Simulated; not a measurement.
{"formula": "Ti3CoIr2GaAl2", "space_group": "Amm2", "property": "electric field gradients and quadrupole couplings", "method": {"name": "r²SCAN", "program": "dft", "known_error": "These runs use the DFT code's usual PAW data, as the ground state did."}, "notes": ["The gradients are for atoms at rest. Vzz is the tensor's principal value of largest size. A coupling is the size of eQVzz/h, for the isotope's tabulated quadrupole moment Q (Stone, IAEA, INDC(NDS)-0833, 2021). A site's number counts its element's sites in the structure's order.", "Spin–orbit coupling is left out, which can move the gradients at and beside Ir. In our tests it moved some heavy elements' by next to nothing, and Bi's in Bi₂Se₃ by over half.", "The gradients are those of the magnetic state, whose order, uneven filling of the orbitals or slight distortion can give a site a gradient or an asymmetry that the structure's symmetry forbids. Where it makes a site's atoms differ, the largest is given. An NQR line leaves out the hyperfine field of that order, which would split it.", "The remaining notes are on the crystal's structure and ground state.", "r²SCAN puts the magnetic metals Cr, Fe and Co too low in energy beside many of their compounds, so one that has been made can seem unstable, most of all where that element is among its competing phases.", "r²SCAN can give a metal moments that are too large, or that the real one lacks, and can choose the wrong order."], "caution": "Some of these results are doubtful; see the notes after them.", "values": {"sites": {"Ti1": {"Vzz_1e21_V_per_m2": -2.87, "asymmetry": 0.98, "isotope": "49Ti", "quadrupole_coupling_size_MHz": 17.1, "highest_NQR_line_MHz": 3.29}, "Ti2": {"Vzz_1e21_V_per_m2": -2.3, "asymmetry": 0.78, "isotope": "49Ti", "quadrupole_coupling_size_MHz": 13.7, "highest_NQR_line_MHz": 2.75}, "Co": {"Vzz_1e21_V_per_m2": 7.23, "asymmetry": 0.27, "isotope": "59Co", "quadrupole_coupling_size_MHz": 73.5, "highest_NQR_line_MHz": 15.6}, "Ir": {"Vzz_1e21_V_per_m2": 21.7, "asymmetry": 0.19, "Vzz_axis": "along a", "isotope": "191Ir", "quadrupole_coupling_size_MHz": 428, "highest_NQR_line_MHz": 215}, "Ga": {"Vzz_1e21_V_per_m2": 5.49, "asymmetry": 0.12, "isotope": "69Ga", "quadrupole_coupling_size_MHz": 22.7, "highest_NQR_line_MHz": 11.4}, "Al": {"Vzz_1e21_V_per_m2": 1.56, "asymmetry": 0.25, "isotope": "27Al", "quadrupole_coupling_size_MHz": 5.53, "highest_NQR_line_MHz": 1.64}}}, "structure": {"cell": {"a": 2.986, "b": 12.299, "c": 7.141}, "sites": [["Ti", "2a", 0, 0, 0], ["Ti", "4d", 0, 0.1895, 0.4206], ["Co", "2a", 0, 0, 0.6109], ["Ir", "4e", 0.5, 0.169, 0.1094], ["Ga", "2b", 0.5, 0, 0.3407], ["Al", "4e", 0.5, 0.1336, 0.7482]], "relaxed_in": "r²SCAN", "starting_structure": "a calculated one from the Open Quantum Materials Database"}, "ground_state": {"method": "r²SCAN", "program": "dft", "energy_above_hull_meV_per_atom": 58, "magnetic_order": "antiferromagnetic", "kind_of_order_is_decided_in_this_method": false}, "notes_on_the_results": {"notes": ["By Löwdin's projections in the DFT code, Ir's d orbitals hold 7.99 electrons, and dxy + dx²−y² − (dxz + dyz)/2 − dz² is +0.10, with z along the axis of Vzz. These counts move charge from anions to cations, so they compare only between sites with like neighbours, and to about 0.03 electron. A positive imbalance makes Vzz more positive, but uneven p orbitals, which aren't counted, often outweigh it.", "The gradient at Ir is less sure than the known error says.", "At Ti1, Ti2, Co, Ga and Al, a coarser mesh of k-points may change the gradient by up to a quarter, or by 0.04 × 10²¹ V/m² where it is small.", "Where the asymmetry is near 1, Vzz's sign and axis say little.", "The remaining notes are on the crystal's structure and ground state.", "The magnetic order is undecided, since the lowest states are too close to rank with confidence."]}, "run_times": {"this_property": ["r²SCAN single point with electric field gradients (18 atoms, 728 k-points, spin-polarised): 4.5 min on 16 vCPUs (Intel Xeon).", "r²SCAN single point with electric field gradients on a coarser k-mesh as a check (18 atoms, 330 k-points, spin-polarised): 2.1 min on 16 vCPUs (Intel Xeon).", "r²SCAN single point (18 atoms, 336 k-points, spin-polarised): 2.0 min on 16 vCPUs (AMD EPYC).", "Together these used 2.3 vCPU-hours."]}}